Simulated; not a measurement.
{"formula": "TaNiB", "space_group": "Pnma", "property": "electric field gradients and quadrupole couplings", "method": {"name": "r²SCAN", "program": "our DFT code", "known_error": "In our tests on 74 crystals, 83 quadrupole couplings of various elements lay typically 10% from the measured ones, and within 25% four times in five, though small ones can be far off."}, "notes": ["The gradients are for atoms at rest. Vzz is the tensor's principal value of largest size. A coupling is the size of eQVzz/h, for the isotope's tabulated quadrupole moment Q (Stone, IAEA, INDC(NDS)-0833, 2021).", "Spin–orbit coupling is left out, which can move the gradients at and beside Ta. In our tests it moved some heavy elements' by next to nothing, and Bi's in Bi₂Se₃ by over half.", "The gradient at Ni is less sure than the known error says. In our repeats of gradients over 0.3 × 10²¹ V/m² that passed our other checks, our DFT code's and VASP's sizes differed by over a quarter at 17 of 48 sites of Ni and 12 of 44 of Ir, against 4% of all others."], "caution": "Some of these results are doubtful; see the notes after them.", "values": {"sites": {"Ta": {"Vzz_1e21_V_per_m2": -9.44, "asymmetry": 0.05, "isotope": "181Ta", "quadrupole_coupling_size_MHz": 724, "highest_NQR_line_MHz": 155}, "Ni": {"Vzz_1e21_V_per_m2": 2.71, "asymmetry": 0.04, "isotope": "61Ni", "quadrupole_coupling_size_MHz": 10.6, "highest_NQR_line_MHz": 5.31}, "B": {"Vzz_1e21_V_per_m2": 0.51, "asymmetry": 0.46, "Vzz_axis": "at 51° to its shortest bond (to Ni)", "isotope": "11B", "quadrupole_coupling_size_MHz": 0.499, "highest_NQR_line_MHz": 0.258}}}, "structure": {"cell": {"a": 5.826, "b": 3.305, "c": 6.756}, "sites": [["Ta", "4c", 0.0291, 0.25, 0.1787], ["Ni", "4c", 0.1411, 0.25, 0.5569], ["B", "4c", 0.2614, 0.25, 0.8756]], "relaxed_in": "r²SCAN", "starting_structure": "a calculated one from the Open Quantum Materials Database"}, "ground_state": {"method": "r²SCAN", "program": "our DFT code", "energy_above_hull_meV_per_atom": 0, "magnetic_order": "none"}, "notes_on_the_results": {"notes": ["By Löwdin's projections, B's p orbital along the axis of Vzz holds 0.95 electrons, and the two across it 0.99 each on average. These counts move charge from anions to cations, so they compare only between sites with like neighbours, and to about 0.03 electron. In our tests an imbalance of under 0.2 electron followed the gradient poorly.", "At Ta and Ni, a coarser mesh of k-points may change the gradient by up to a quarter, or by 0.04 × 10²¹ V/m² where it is small."]}, "run_times": {"this_property": ["Our DFT code, r²SCAN single point with electric field gradients (12 atoms, 1,456 k-points): 17 s on 16 vCPUs (AMD EPYC).", "Our DFT code, r²SCAN single point with electric field gradients (12 atoms, 660 k-points): 27 s on 4 vCPUs (AMD EPYC).", "Our DFT code, r²SCAN single point (12 atoms, 660 k-points): 33 s on 4 vCPUs (AMD EPYC).", "Together these used 8.5 vCPU-minutes."]}}